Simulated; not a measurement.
{"formula": "Y2AuSi3", "space_group": "Fmmm", "property": "Mössbauer parameters", "of": {"nucleus": "197Au"}, "method": {"name": "r²SCAN", "program": "dft", "known_error": "Those of linear gold(I) were 11 to 38% too small, and those of square-planar gold(III) up to 1.9 mm/s off, most of all where the measured one is near zero."}, "notes": ["Spin–orbit coupling is left out, which can move the gradients at and beside Au. In our tests it moved some heavy elements' by next to nothing, and Bi's in Bi₂Se₃ by over half.", "The line was fitted to shifts from −1.47 to +2.45 mm/s, so one outside that range may be further off."], "values": {"sites": {"Au": {"isomer_shift_mm_per_s": null, "quadrupole_splitting_mm_per_s": 0.53, "Vzz_1e21_V_per_m2": 5.02, "asymmetry": 0.13, "Vzz_axis": "along b"}}}, "structure": {"cell": {"a": 8.143, "b": 8.267, "c": 14.129}, "sites": [["Y", "8f", 0.25, 0.25, 0.25], ["Y", "8h", 0, 0.2433, 0], ["Au", "8i", 0, 0, 0.3331], ["Si", "8i", 0, 0, 0.1639], ["Si", "16n", 0.247, 0, 0.082]], "relaxed_in": "r²SCAN", "starting_structure": "a calculated one from the Open Quantum Materials Database"}, "ground_state": {"method": "r²SCAN", "program": "dft", "energy_above_hull_meV_per_atom": 0, "magnetic_order": "none"}, "notes_on_the_results": {"notes": ["The parameters are for atoms at rest. Velocities are for the γ ray of 77.3 keV. The splitting has the sign of eQVzz, for the ground level's tabulated quadrupole moment Q of +547 mb (Stone, IAEA, INDC(NDS)-0833, 2021).", "At Au the isomer shift comes out as +4.31 mm/s.", "By Löwdin's projections in the DFT code, Au's d orbitals hold 9.51 electrons, and dxy + dx²−y² − (dxz + dyz)/2 − dz² is −0.10, with z along the axis of Vzz. These counts move charge from anions to cations, so they compare only between sites with like neighbours, and to about 0.03 electron. A positive imbalance makes Vzz more positive, but uneven p orbitals, which aren't counted, often outweigh it.", "The isomer shift is against a source in Pt, from the density at the nucleus by a straight line that is fitted to the measured shifts of 12 sites. It misses those by nearly a fifth of their range, so the shift isn't given as a value."]}, "run_times": {"this_property": ["r²SCAN single point with electric field gradients (12 atoms, 864 k-points): 46 s on 4 vCPUs (Intel Xeon).", "r²SCAN single point with electric field gradients on a coarser k-mesh as a check (12 atoms, 360 k-points): 37 s on 4 vCPUs (Intel Xeon).", "r²SCAN single point (12 atoms, 360 k-points): 26 s on 4 vCPUs (AMD EPYC).", "Together these used 7.3 vCPU-minutes."]}}